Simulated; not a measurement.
{"formula": "Zr2Ni2AlBi", "space_group": "I-42d", "property": "electronic permittivity and Born charges", "method": {"name": "HSE06 perturbation theory, with the ions held, on the structure from r²SCAN", "program": "dft", "known_error": "In our tests of HSE06 on 19 crystals without moments, the electronic permittivity was typically 2% from the measured one, and at worst 35% too low."}, "notes": ["The structure's stability wasn't tested in HSE06.", "The values leave out spin–orbit coupling.", "The remaining notes are on the crystal's structure and ground state.", "In an intermetallic compound, boride, carbide or silicide of a transition metal, the gap in r²SCAN can be too wide as well as too narrow."], "caution": "Some of these results are doubtful; see the notes after them.", "structure": {"cell": {"a": 6.09, "c": 12.172}, "sites": [["Zr", "8c", 0, 0, 0.2425], ["Ni", "8d", 0.2361, 0.25, 0.125], ["Al", "4a", 0, 0, 0], ["Bi", "4b", 0, 0, 0.5]], "relaxed_in": "r²SCAN", "starting_structure": "a calculated one from the Open Quantum Materials Database"}, "values": {"electronic_permittivity": null, "refractive_index": null, "principal_refractive_indices": null, "birefringence": null, "reflectance_below_the_gap": null, "electronic_polarisability_Å3_per_formula_unit": null, "electronic_permittivity_tensor": null, "born_charges_e": null}, "ground_state": {"method": "r²SCAN", "program": "dft", "energy_above_hull_meV_per_atom": 0, "magnetic_order": "none"}, "notes_on_the_results": {"notes": ["Those differ slightly, which adds to the error of any difference between the runs, and can by itself fail a check.", "The numbers that follow are only as calculated, and are too unsure to count as results. The response to a field didn't converge with the k-points of our usual mesh, and no finer one was run.", "Electronic permittivity ε∞, with the ions held: 18.73 in the plane of a and b and 18.78 along c, with a mean of 18.75. Well below the gap and above the vibrations, the mean gives a refractive index of 4.330, and the birefringence is 0.006, with the higher index for a field along c.", "Born charges in e, as means over directions: Zr +2.68 (principal values +2.13, +2.69 and +3.21), Ni −3.50 (principal values −3.98, −3.51 and −3.00), Al +1.05, Bi +0.58.", "Where the gap without exact exchange is narrow or closed, as it is here, HSE06's electronic permittivity can be far off."]}, "run_times": {"this_property": ["HSE06 single point (12 atoms, 32 k-points): 34 s on 16 vCPUs (Intel Xeon).", "HSE06 DFPT permittivity and Born charges with their ground state (12 atoms, 32 k-points): 16 min on 16 vCPUs (AMD EPYC).", "r²SCAN DFPT permittivity and Born charges with their ground state (12 atoms, 32 k-points): 4.4 min on 4 vCPUs (AMD EPYC).", "r²SCAN DFPT permittivity and Born charges with their ground state (12 atoms, 200 k-points, further k-points of its own for the field's response): 69 s on 16 vCPUs (AMD EPYC).", "Together these used 5.1 vCPU-hours."]}}